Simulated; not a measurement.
{"formula": "CaSi2O5", "space_group": "C2/c", "property": "the elastic constants, and the bulk, shear and Young's moduli", "method": {"name": "small strains, starting from the crystal as relaxed in SCAN", "program": "VASP 6.6.1", "run_in": "SCAN", "as_run": ["VASP strained the relaxed crystal, in SCAN."], "in_general": "The cell is strained slightly along each independent direction, its atoms are relaxed, and the elastic constants are read from the stresses, in the ground state's own method and magnetic order. The moduli are Hill's means for a dense polycrystal at 0 K. They say how a perfect crystal gives at first, and nothing of when it yields or breaks. Our DFT code, VASP or ABINIT gives the forces and stresses, and our own scripts fit the constants to them. Outside our DFT code they also relax the atoms, and they correct VASP's stress for its cutoff."}, "notes": ["VASP strained the relaxed crystal, in SCAN."], "caution": "Some of these results are doubtful; see the notes after them.", "values": {"bulk_modulus_in_GPa": null, "shear_modulus_in_GPa": null, "Young's_modulus_in_GPa": null}, "structure": {"cell": {"a": 6.339, "b": 8.38, "c": 6.545, "beta": 113.29}, "sites": [["Ca", "4e", 0, 0.3287, 0.25], ["Si", "4a", 0, 0, 0], ["Si", "4e", 0, 0.6856, 0.25], ["O", "4e", 0, 0.0596, 0.25], ["O", "8f", 0.0961, 0.2004, 0.6039], ["O", "8f", 0.197, 0.4336, 0.9134]], "relaxed_in": "SCAN", "starting_structure": "a guess that was made from an entry of the Crystallography Open Database, and that a learned potential may have relaxed"}, "notes_on_the_results": {"notes": ["Stiffness: no reliable result. Two cells with opposite strains lie on average 0.12 meV per atom lower than they would if their stress were linear in the strain, so the stresses give no reliable elastic constants. That happens where the atoms are about to shift off their places, and any strain of that kind tips them.", "A linear fit to the stresses all the same gives, in GPa, C₁₁ = 284, C₁₂ = 95.9, C₁₃ = 99.2, C₂₂ = 423, C₂₃ = 122, C₃₃ = 387, C₄₄ = 24.4, C₅₅ = 115, C₆₆ = 98.6, C₁₅ = 50.5, C₂₅ = 9.9, C₃₅ = −7.7, C₄₆ = 26.6 (atoms relaxed under strains of about 1%, x along a and y in the plane of a and b). Hill's mean of those gives a bulk modulus of 186 GPa and a shear modulus of 74.9 GPa. These numbers may be far off, and don't count as results."]}, "run_times": {"this_calculation": ["The learned potential PET-OMat, finite-difference Hessian to precondition DFT's relaxation, 9 runs (16 atoms): 11 to 13 s each on 4 vCPUs (AMD EPYC), summing to 1.8 min.", "VASP, SCAN relaxation in a fixed cell for the elastic constants, 9 runs (16 atoms, 120 k-points): from 3.5 min (3 steps) to 13 min (8 steps) on 16 vCPUs, summing to 62 min.", "Together these used 17 vCPU-hours."]}}